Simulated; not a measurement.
{"formula": "LaYRuCu", "space_group": "F-43m", "property": "Bader charges", "method": {"name": "r²SCAN, with Bader's analysis of the density", "program": "our DFT code", "known_error": "In our tests on over 100 crystals, our DFT code's and VASP's mean charges of an element differed by 0.01 e in the median, and by about 0.3 e at most, in perchlorates, where our DFT code's match a calculation with all the electrons."}, "notes": ["A Bader charge is not an oxidation state: in a salt it's usually smaller, and in an alloy it also counts how the atoms share the space.", "Our own script averages the atoms' charges, and gives any maximum of the density on a bond between two like atoms of a non-metal or metalloid to those atoms.", "Electrons between the atoms, as in an electride, count as an atom's unless the density has a maximum there."], "structure": {"cell": {"a": 7.016}, "sites": [["La", "4a", 0, 0, 0], ["Y", "4b", 0.5, 0.5, 0.5], ["Ru", "4c", 0.25, 0.25, 0.25], ["Cu", "4d", 0.75, 0.75, 0.75]], "relaxed_in": "r²SCAN", "starting_structure": "a calculated one from the Alexandria database"}, "values": {"mean_charges_e": {"La": 1.18, "Y": 1.52, "Ru": -1.77, "Cu": -0.92}, "mean_basin_volumes_Å3": {"La": 21.4, "Y": 16.0, "Ru": 28.2, "Cu": 20.7}}, "ground_state": {"method": "r²SCAN", "program": "our DFT code", "energy_above_hull_meV_per_atom": 94, "magnetic_order": "none"}, "run_times": {"this_property": ["Our DFT code, r²SCAN single point with Bader charges (4 atoms, 14×14×14 k-mesh): 16 s on 4 vCPUs (AMD EPYC)."]}}